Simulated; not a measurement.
{"series": "On ScF₃(100) at its fivefold site, one Sc atom takes one I after another", "what_changes": "their number", "about": "These values are gathered from the members' own records, and the series may have further members that aren't given here. A pair of members is compared in the methods that have both. The methods disagree on it if two put it in opposite orders, each by more than any stated margin, and it's otherwise too close to tell if one is within that margin. Signs are counted likewise. A percentage is null where the mean size is within the margin. Agreement between methods doesn't show that they're right.", "quantities": [{"quantity": "the energy to take up the last ligand from its acid, in eV", "methods_and_checks": ["A model of a step in thermal atomic layer etching. Materials and reagents are varied systematically, so this pair needn't be a known or workable etch. Each value is the energy of its equation's right side less the left, so a large positive one is a very unfavourable step. What isn't in square brackets is a gas. Each gas is the one written molecule, though some would condense or form dimers, as those of Al and Ga do strongly. Plane-wave PAW DFT, with no zero-point terms. Learned potentials proposed the structures, r²SCAN+rVV10 converged them, and any other method is a single point on those. RPBE has no dispersion term, so can put a state that dispersion binds, as it does a large adsorbed molecule, far too high. This sort missed our check against the temperatures at which chlorosilanes and TiCl₄ begin to etch fluoride powders, which tests only an order. Over 17 cases, the energy of an atom's whole removal from one flat face in r²SCAN+rVV10 put 28 of 38 like pairs (74%) in the measured order, where the mark was 75% and chance gives 50%. Those cases rest on seven slabs, and no other ligand or sort of surface was tested. With two or more ligands on the atom, one search alone can miss a far lower form. "], "members": [{"member": "1", "note": "[surface] + HI → [Sc with 1 I] + HF. Its own record lists a doubt.", "r²SCAN+rVV10": 0.0, "HSE06-D3(BJ)": -0.1, "rev-vdW-DF2": 0.13, "RPBE": 0.36, "ωB97M-V": -0.05}, {"member": "2", "note": "[Sc with 1 I] + HI → [Sc with 2 I] + HF. By a learned potential, the surface with 2 I on its Sc atom and 2 F fewer is metastable by about 0.2 eV. Its own record lists a doubt.", "r²SCAN+rVV10": 0.12, "HSE06-D3(BJ)": 0.05, "rev-vdW-DF2": 0.34, "RPBE": 0.84, "ωB97M-V": 0.12}, {"member": "3", "note": "[Sc with 2 I] + HI → [Sc with 3 I] + HF. By a learned potential, the surface with 3 I on its Sc atom and 3 F fewer is metastable by about 1.1 eV. Its own record lists a doubt.", "r²SCAN+rVV10": 0.93, "HSE06-D3(BJ)": 0.84, "rev-vdW-DF2": 1.08, "RPBE": 1.55, "ωB97M-V": 0.9}], "agreement": {"margin": 0.03, "all methods but RPBE": {"on_each_member's_sign": {"agree": 2, "disagree": 1}, "on_each_pair's_order": {"agree": 3, "disagree": 0}}, "all methods": {"on_each_member's_sign": {"agree": 2, "disagree": 1}, "on_each_pair's_order": {"agree": 3, "disagree": 0}}, "HSE06-D3(BJ) against r²SCAN+rVV10": {"on_each_member's_sign": {"agree": 2, "disagree": 0, "too_close_to_tell": 1}, "on_each_pair's_order": {"agree": 3, "disagree": 0}, "mean_difference": -0.0867, "mean_absolute_difference_as_percent_of_the_mean_size": 24.8, "mean_absolute_difference_in_changes_between_members_as_percent_of_their_mean_size": 3.2}, "rev-vdW-DF2 against r²SCAN+rVV10": {"on_each_member's_sign": {"agree": 2, "disagree": 0, "too_close_to_tell": 1}, "on_each_pair's_order": {"agree": 3, "disagree": 0}, "mean_difference": 0.167, "mean_absolute_difference_as_percent_of_the_mean_size": 47.6, "mean_absolute_difference_in_changes_between_members_as_percent_of_their_mean_size": 9.7}, "ωB97M-V against r²SCAN+rVV10": {"on_each_member's_sign": {"agree": 2, "disagree": 0, "too_close_to_tell": 1}, "on_each_pair's_order": {"agree": 3, "disagree": 0}, "mean_difference": -0.0267, "mean_absolute_difference_as_percent_of_the_mean_size": 7.6, "mean_absolute_difference_in_changes_between_members_as_percent_of_their_mean_size": 5.4}, "RPBE against r²SCAN+rVV10": {"on_each_member's_sign": {"agree": 2, "disagree": 0, "too_close_to_tell": 1}, "on_each_pair's_order": {"agree": 3, "disagree": 0}, "mean_difference": 0.567, "mean_absolute_difference_as_percent_of_the_mean_size": 161.9, "mean_absolute_difference_in_changes_between_members_as_percent_of_their_mean_size": 38.7}}}, {"quantity": "the energy for the atom to leave with its ligands, in eV", "methods_and_checks": ["A model of a step in thermal atomic layer etching. Materials and reagents are varied systematically, so this pair needn't be a known or workable etch. Each value is the energy of its equation's right side less the left, so a large positive one is a very unfavourable step. What isn't in square brackets is a gas. Each gas is the one written molecule, though some would condense or form dimers, as those of Al and Ga do strongly. Plane-wave PAW DFT, with no zero-point terms. Learned potentials proposed the structures, r²SCAN+rVV10 converged them, and any other method is a single point on those. RPBE has no dispersion term, so can put a state that dispersion binds, as it does a large adsorbed molecule, far too high. This sort missed our check against the temperatures at which chlorosilanes and TiCl₄ begin to etch fluoride powders, which tests only an order. Over 17 cases, the energy of an atom's whole removal from one flat face in r²SCAN+rVV10 put 28 of 38 like pairs (74%) in the measured order, where the mark was 75% and chance gives 50%. Those cases rest on seven slabs, and no other ligand or sort of surface was tested. With two or more ligands on the atom, one search alone can miss a far lower form. "], "members": [{"member": "1", "note": "[Sc with 1 I] → [vacancy] + ScF₂I. In r²SCAN+rVV10 the vacancy can heal by 0.5 eV. Its own record lists a doubt.", "r²SCAN+rVV10": 5.2, "HSE06-D3(BJ)": 5.71, "rev-vdW-DF2": 4.9, "RPBE": 4.42, "ωB97M-V": 5.31}, {"member": "2", "note": "[Sc with 2 I] → [vacancy] + ScFI₂. By a learned potential, the surface with 2 I on its Sc atom and 2 F fewer is metastable by about 0.2 eV. In r²SCAN+rVV10 the vacancy can heal by 0.5 eV. Its own record lists a doubt.", "r²SCAN+rVV10": 5.29, "HSE06-D3(BJ)": 5.79, "rev-vdW-DF2": 4.84, "RPBE": 3.84, "ωB97M-V": 5.45}, {"member": "3", "note": "[Sc with 3 I] → [vacancy] + ScI₃. By a learned potential, the surface with 3 I on its Sc atom and 3 F fewer is metastable by about 1.1 eV. In r²SCAN+rVV10 the vacancy can heal by 0.5 eV. Its own record lists a doubt.", "r²SCAN+rVV10": 4.61, "HSE06-D3(BJ)": 5.09, "rev-vdW-DF2": 4.06, "RPBE": 2.6, "ωB97M-V": 4.85}], "agreement": {"margin": 0.03, "all methods but RPBE": {"on_each_member's_sign": {"agree": 3, "disagree": 0}, "on_each_pair's_order": {"agree": 2, "disagree": 1}}, "all methods": {"on_each_member's_sign": {"agree": 3, "disagree": 0}, "on_each_pair's_order": {"agree": 2, "disagree": 1}}, "HSE06-D3(BJ) against r²SCAN+rVV10": {"on_each_member's_sign": {"agree": 3, "disagree": 0}, "on_each_pair's_order": {"agree": 3, "disagree": 0}, "mean_difference": 0.497, "mean_absolute_difference_as_percent_of_the_mean_size": 9.9, "mean_absolute_difference_in_changes_between_members_as_percent_of_their_mean_size": 4.4}, "rev-vdW-DF2 against r²SCAN+rVV10": {"on_each_member's_sign": {"agree": 3, "disagree": 0}, "on_each_pair's_order": {"agree": 2, "disagree": 1}, "mean_difference": -0.433, "mean_absolute_difference_as_percent_of_the_mean_size": 8.6, "mean_absolute_difference_in_changes_between_members_as_percent_of_their_mean_size": 36.8}, "ωB97M-V against r²SCAN+rVV10": {"on_each_member's_sign": {"agree": 3, "disagree": 0}, "on_each_pair's_order": {"agree": 3, "disagree": 0}, "mean_difference": 0.17, "mean_absolute_difference_as_percent_of_the_mean_size": 3.4, "mean_absolute_difference_in_changes_between_members_as_percent_of_their_mean_size": 19.1}, "RPBE against r²SCAN+rVV10": {"on_each_member's_sign": {"agree": 3, "disagree": 0}, "on_each_pair's_order": {"agree": 2, "disagree": 1}, "mean_difference": -1.41, "mean_absolute_difference_as_percent_of_the_mean_size": 28.1, "mean_absolute_difference_in_changes_between_members_as_percent_of_their_mean_size": 180.9}}}, {"quantity": "the energy of the whole removal from this site, in eV", "methods_and_checks": ["A model of a step in thermal atomic layer etching. Materials and reagents are varied systematically, so this pair needn't be a known or workable etch. Each value is the energy of its equation's right side less the left, so a large positive one is a very unfavourable step. What isn't in square brackets is a gas. Each gas is the one written molecule, though some would condense or form dimers, as those of Al and Ga do strongly. Plane-wave PAW DFT, with no zero-point terms. Learned potentials proposed the structures, r²SCAN+rVV10 converged them, and any other method is a single point on those. RPBE has no dispersion term, so can put a state that dispersion binds, as it does a large adsorbed molecule, far too high. This sort missed our check against the temperatures at which chlorosilanes and TiCl₄ begin to etch fluoride powders, which tests only an order. Over 17 cases, the energy of an atom's whole removal from one flat face in r²SCAN+rVV10 put 28 of 38 like pairs (74%) in the measured order, where the mark was 75% and chance gives 50%. Those cases rest on seven slabs, and no other ligand or sort of surface was tested. With two or more ligands on the atom, one search alone can miss a far lower form. "], "members": [{"member": "1", "note": "[surface] + HI → [vacancy] + ScF₂I + HF. In r²SCAN+rVV10 the vacancy can heal by 0.5 eV. Its own record lists a doubt.", "r²SCAN+rVV10": 5.2, "HSE06-D3(BJ)": 5.61, "rev-vdW-DF2": 5.03, "RPBE": 4.78, "ωB97M-V": 5.27}, {"member": "2", "note": "[surface] + 2 HI → [vacancy] + ScFI₂ + 2 HF. In r²SCAN+rVV10 the vacancy can heal by 0.5 eV. Its own record lists a doubt.", "r²SCAN+rVV10": 5.41, "HSE06-D3(BJ)": 5.74, "rev-vdW-DF2": 5.31, "RPBE": 5.04, "ωB97M-V": 5.52}, {"member": "3", "note": "[surface] + 3 HI → [vacancy] + ScI₃ + 3 HF. In r²SCAN+rVV10 the vacancy can heal by 0.5 eV. Its own record lists a doubt.", "r²SCAN+rVV10": 5.66, "HSE06-D3(BJ)": 5.88, "rev-vdW-DF2": 5.6, "RPBE": 5.34, "ωB97M-V": 5.82}], "agreement": {"margin": 0.03, "all methods but RPBE": {"on_each_member's_sign": {"agree": 3, "disagree": 0}, "on_each_pair's_order": {"agree": 3, "disagree": 0}}, "all methods": {"on_each_member's_sign": {"agree": 3, "disagree": 0}, "on_each_pair's_order": {"agree": 3, "disagree": 0}}, "HSE06-D3(BJ) against r²SCAN+rVV10": {"on_each_member's_sign": {"agree": 3, "disagree": 0}, "on_each_pair's_order": {"agree": 3, "disagree": 0}, "mean_difference": 0.32, "mean_absolute_difference_as_percent_of_the_mean_size": 5.9, "mean_absolute_difference_in_changes_between_members_as_percent_of_their_mean_size": 41.3}, "rev-vdW-DF2 against r²SCAN+rVV10": {"on_each_member's_sign": {"agree": 3, "disagree": 0}, "on_each_pair's_order": {"agree": 3, "disagree": 0}, "mean_difference": -0.11, "mean_absolute_difference_as_percent_of_the_mean_size": 2.0, "mean_absolute_difference_in_changes_between_members_as_percent_of_their_mean_size": 23.9}, "ωB97M-V against r²SCAN+rVV10": {"on_each_member's_sign": {"agree": 3, "disagree": 0}, "on_each_pair's_order": {"agree": 3, "disagree": 0}, "mean_difference": 0.113, "mean_absolute_difference_as_percent_of_the_mean_size": 2.1, "mean_absolute_difference_in_changes_between_members_as_percent_of_their_mean_size": 19.6}, "RPBE against r²SCAN+rVV10": {"on_each_member's_sign": {"agree": 3, "disagree": 0}, "on_each_pair's_order": {"agree": 3, "disagree": 0}, "mean_difference": -0.37, "mean_absolute_difference_as_percent_of_the_mean_size": 6.8, "mean_absolute_difference_in_changes_between_members_as_percent_of_their_mean_size": 21.7}}}, {"quantity": "the energy of the whole removal from the bulk crystal, in eV", "methods_and_checks": ["A model of a step in thermal atomic layer etching. Materials and reagents are varied systematically, so this pair needn't be a known or workable etch. Each value is the energy of its equation's right side less the left, so a large positive one is a very unfavourable step. What isn't in square brackets is a gas. Each gas is the one written molecule, though some would condense or form dimers, as those of Al and Ga do strongly. Plane-wave PAW DFT, with no zero-point terms. Learned potentials proposed the structures, r²SCAN+rVV10 converged them, and any other method is a single point on those. RPBE has no dispersion term, so can put a state that dispersion binds, as it does a large adsorbed molecule, far too high. This sort missed our check against the temperatures at which chlorosilanes and TiCl₄ begin to etch fluoride powders, which tests only an order. Over 17 cases, the energy of an atom's whole removal from one flat face in r²SCAN+rVV10 put 28 of 38 like pairs (74%) in the measured order, where the mark was 75% and chance gives 50%. Those cases rest on seven slabs, and no other ligand or sort of surface was tested. With two or more ligands on the atom, one search alone can miss a far lower form. "], "members": [{"member": "1", "note": "[Sc's share of the crystal] + HI → ScF₂I + HF. Its own record lists a doubt.", "r²SCAN+rVV10": 3.92, "HSE06-D3(BJ)": 3.78, "rev-vdW-DF2": 3.52, "RPBE": 2.68, "ωB97M-V": 3.96}, {"member": "2", "note": "[Sc's share of the crystal] + 2 HI → ScFI₂ + 2 HF. Its own record lists a doubt.", "r²SCAN+rVV10": 4.14, "HSE06-D3(BJ)": 3.91, "rev-vdW-DF2": 3.8, "RPBE": 2.95, "ωB97M-V": 4.22}, {"member": "3", "note": "[Sc's share of the crystal] + 3 HI → ScI₃ + 3 HF. Its own record lists a doubt.", "r²SCAN+rVV10": 4.38, "HSE06-D3(BJ)": 4.05, "rev-vdW-DF2": 4.09, "RPBE": 3.25, "ωB97M-V": 4.52}], "agreement": {"margin": 0.03, "all methods but RPBE": {"on_each_member's_sign": {"agree": 3, "disagree": 0}, "on_each_pair's_order": {"agree": 3, "disagree": 0}}, "all methods": {"on_each_member's_sign": {"agree": 3, "disagree": 0}, "on_each_pair's_order": {"agree": 3, "disagree": 0}}, "HSE06-D3(BJ) against r²SCAN+rVV10": {"on_each_member's_sign": {"agree": 3, "disagree": 0}, "on_each_pair's_order": {"agree": 3, "disagree": 0}, "mean_difference": -0.233, "mean_absolute_difference_as_percent_of_the_mean_size": 5.6, "mean_absolute_difference_in_changes_between_members_as_percent_of_their_mean_size": 41.3}, "rev-vdW-DF2 against r²SCAN+rVV10": {"on_each_member's_sign": {"agree": 3, "disagree": 0}, "on_each_pair's_order": {"agree": 3, "disagree": 0}, "mean_difference": -0.343, "mean_absolute_difference_as_percent_of_the_mean_size": 8.3, "mean_absolute_difference_in_changes_between_members_as_percent_of_their_mean_size": 23.9}, "ωB97M-V against r²SCAN+rVV10": {"on_each_member's_sign": {"agree": 3, "disagree": 0}, "on_each_pair's_order": {"agree": 3, "disagree": 0}, "mean_difference": 0.0867, "mean_absolute_difference_as_percent_of_the_mean_size": 2.1, "mean_absolute_difference_in_changes_between_members_as_percent_of_their_mean_size": 21.7}, "RPBE against r²SCAN+rVV10": {"on_each_member's_sign": {"agree": 3, "disagree": 0}, "on_each_pair's_order": {"agree": 3, "disagree": 0}, "mean_difference": -1.19, "mean_absolute_difference_as_percent_of_the_mean_size": 28.6, "mean_absolute_difference_in_changes_between_members_as_percent_of_their_mean_size": 23.9}}}, {"quantity": "the energy to take up the last ligand from another reagent, in eV", "methods_and_checks": ["A model of a step in thermal atomic layer etching. Materials and reagents are varied systematically, so this pair needn't be a known or workable etch. Each value is the energy of its equation's right side less the left, so a large positive one is a very unfavourable step. What isn't in square brackets is a gas. Each gas is the one written molecule, though some would condense or form dimers, as those of Al and Ga do strongly. Plane-wave PAW DFT, with no zero-point terms. Learned potentials proposed the structures, r²SCAN+rVV10 converged them, and any other method is a single point on those. RPBE has no dispersion term, so can put a state that dispersion binds, as it does a large adsorbed molecule, far too high. This sort missed our check against the temperatures at which chlorosilanes and TiCl₄ begin to etch fluoride powders, which tests only an order. Over 17 cases, the energy of an atom's whole removal from one flat face in r²SCAN+rVV10 put 28 of 38 like pairs (74%) in the measured order, where the mark was 75% and chance gives 50%. Those cases rest on seven slabs, and no other ligand or sort of surface was tested. With two or more ligands on the atom, one search alone can miss a far lower form. "], "members": [{"member": "1", "note": "[surface] + SiI₄ → [Sc with 1 I] + SiFI₃. Its own record lists a doubt.", "r²SCAN+rVV10": -0.57, "HSE06-D3(BJ)": -0.48, "rev-vdW-DF2": -0.37, "RPBE": -0.12, "ωB97M-V": -0.62}, {"member": "2", "note": "[Sc with 1 I] + SiI₄ → [Sc with 2 I] + SiFI₃. By a learned potential, the surface with 2 I on its Sc atom and 2 F fewer is metastable by about 0.2 eV. Its own record lists a doubt.", "r²SCAN+rVV10": -0.45, "HSE06-D3(BJ)": -0.32, "rev-vdW-DF2": -0.16, "RPBE": 0.36, "ωB97M-V": -0.46}, {"member": "3", "note": "[Sc with 2 I] + SiI₄ → [Sc with 3 I] + SiFI₃. By a learned potential, the surface with 3 I on its Sc atom and 3 F fewer is metastable by about 1.1 eV. Its own record lists a doubt.", "r²SCAN+rVV10": 0.36, "HSE06-D3(BJ)": 0.47, "rev-vdW-DF2": 0.58, "RPBE": 1.06, "ωB97M-V": 0.32}], "agreement": {"margin": 0.03, "all methods but RPBE": {"on_each_member's_sign": {"agree": 3, "disagree": 0}, "on_each_pair's_order": {"agree": 3, "disagree": 0}}, "all methods": {"on_each_member's_sign": {"agree": 2, "disagree": 1}, "on_each_pair's_order": {"agree": 3, "disagree": 0}}, "HSE06-D3(BJ) against r²SCAN+rVV10": {"on_each_member's_sign": {"agree": 3, "disagree": 0}, "on_each_pair's_order": {"agree": 3, "disagree": 0}, "mean_difference": 0.11, "mean_absolute_difference_as_percent_of_the_mean_size": 23.9, "mean_absolute_difference_in_changes_between_members_as_percent_of_their_mean_size": 4.3}, "rev-vdW-DF2 against r²SCAN+rVV10": {"on_each_member's_sign": {"agree": 3, "disagree": 0}, "on_each_pair's_order": {"agree": 3, "disagree": 0}, "mean_difference": 0.237, "mean_absolute_difference_as_percent_of_the_mean_size": 51.4, "mean_absolute_difference_in_changes_between_members_as_percent_of_their_mean_size": 9.7}, "ωB97M-V against r²SCAN+rVV10": {"on_each_member's_sign": {"agree": 3, "disagree": 0}, "on_each_pair's_order": {"agree": 3, "disagree": 0}, "mean_difference": -0.0333, "mean_absolute_difference_as_percent_of_the_mean_size": 7.2, "mean_absolute_difference_in_changes_between_members_as_percent_of_their_mean_size": 4.3}, "RPBE against r²SCAN+rVV10": {"on_each_member's_sign": {"agree": 2, "disagree": 1}, "on_each_pair's_order": {"agree": 3, "disagree": 0}, "mean_difference": 0.653, "mean_absolute_difference_as_percent_of_the_mean_size": 142.0, "mean_absolute_difference_in_changes_between_members_as_percent_of_their_mean_size": 38.7}}}, {"quantity": "the energy of the whole removal from this site by that reagent, in eV", "methods_and_checks": ["A model of a step in thermal atomic layer etching. Materials and reagents are varied systematically, so this pair needn't be a known or workable etch. Each value is the energy of its equation's right side less the left, so a large positive one is a very unfavourable step. What isn't in square brackets is a gas. Each gas is the one written molecule, though some would condense or form dimers, as those of Al and Ga do strongly. Plane-wave PAW DFT, with no zero-point terms. Learned potentials proposed the structures, r²SCAN+rVV10 converged them, and any other method is a single point on those. RPBE has no dispersion term, so can put a state that dispersion binds, as it does a large adsorbed molecule, far too high. This sort missed our check against the temperatures at which chlorosilanes and TiCl₄ begin to etch fluoride powders, which tests only an order. Over 17 cases, the energy of an atom's whole removal from one flat face in r²SCAN+rVV10 put 28 of 38 like pairs (74%) in the measured order, where the mark was 75% and chance gives 50%. Those cases rest on seven slabs, and no other ligand or sort of surface was tested. With two or more ligands on the atom, one search alone can miss a far lower form. "], "members": [{"member": "1", "note": "[surface] + SiI₄ → [vacancy] + ScF₂I + SiFI₃. In r²SCAN+rVV10 the vacancy can heal by 0.5 eV. Its own record lists a doubt.", "r²SCAN+rVV10": 4.63, "HSE06-D3(BJ)": 5.24, "rev-vdW-DF2": 4.53, "RPBE": 4.29, "ωB97M-V": 4.69}, {"member": "2", "note": "[surface] + 2 SiI₄ → [vacancy] + ScFI₂ + 2 SiFI₃. In r²SCAN+rVV10 the vacancy can heal by 0.5 eV. Its own record lists a doubt.", "r²SCAN+rVV10": 4.27, "HSE06-D3(BJ)": 4.99, "rev-vdW-DF2": 4.31, "RPBE": 4.08, "ωB97M-V": 4.37}, {"member": "3", "note": "[surface] + 3 SiI₄ → [vacancy] + ScI₃ + 3 SiFI₃. In r²SCAN+rVV10 the vacancy can heal by 0.5 eV. Its own record lists a doubt.", "r²SCAN+rVV10": 3.94, "HSE06-D3(BJ)": 4.76, "rev-vdW-DF2": 4.1, "RPBE": 3.89, "ωB97M-V": 4.1}], "agreement": {"margin": 0.03, "all methods but RPBE": {"on_each_member's_sign": {"agree": 3, "disagree": 0}, "on_each_pair's_order": {"agree": 3, "disagree": 0}}, "all methods": {"on_each_member's_sign": {"agree": 3, "disagree": 0}, "on_each_pair's_order": {"agree": 3, "disagree": 0}}, "HSE06-D3(BJ) against r²SCAN+rVV10": {"on_each_member's_sign": {"agree": 3, "disagree": 0}, "on_each_pair's_order": {"agree": 3, "disagree": 0}, "mean_difference": 0.717, "mean_absolute_difference_as_percent_of_the_mean_size": 16.7, "mean_absolute_difference_in_changes_between_members_as_percent_of_their_mean_size": 30.4}, "rev-vdW-DF2 against r²SCAN+rVV10": {"on_each_member's_sign": {"agree": 3, "disagree": 0}, "on_each_pair's_order": {"agree": 3, "disagree": 0}, "mean_difference": 0.0333, "mean_absolute_difference_as_percent_of_the_mean_size": 2.3, "mean_absolute_difference_in_changes_between_members_as_percent_of_their_mean_size": 37.7}, "ωB97M-V against r²SCAN+rVV10": {"on_each_member's_sign": {"agree": 3, "disagree": 0}, "on_each_pair's_order": {"agree": 3, "disagree": 0}, "mean_difference": 0.107, "mean_absolute_difference_as_percent_of_the_mean_size": 2.5, "mean_absolute_difference_in_changes_between_members_as_percent_of_their_mean_size": 14.5}, "RPBE against r²SCAN+rVV10": {"on_each_member's_sign": {"agree": 3, "disagree": 0}, "on_each_pair's_order": {"agree": 3, "disagree": 0}, "mean_difference": -0.193, "mean_absolute_difference_as_percent_of_the_mean_size": 4.5, "mean_absolute_difference_in_changes_between_members_as_percent_of_their_mean_size": 42.0}}}]}